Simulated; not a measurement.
{"formula": "Ag3TiSe4", "space_group": "P-43m", "property": "surface energy and work function", "of": {"face": "(1 0 0)", "termination": "half a plane of Ag, with 2 Se at 1.67 Å beneath it as cut"}, "method": {"name": "r²SCAN+rVV10 on a slab", "program": "dft", "known_error": "In our r²SCAN tests, work functions were 0.2 eV too low on average and up to 0.7 (37 faces of 16 crystals), and five elements' mean surface energies within 21% of measurement; compounds' are untested."}, "notes": ["The surface stress is rough: in our test on one face of a metal, it went from 0.8 to 1.9 N/m with the mesh and the thickness.", "The cut leaves half of one plane on each side, and a face that ends in a whole plane can have very different values.", "The cut breaks 5.3 Ag–Se (2.60 Å) and 2.6 Ag–Ti (3.07 Å) bonds per nm², for the two new faces together.", "The slab is bare and stoichiometric. A learned potential (PET-OMat) chose its cut and starting positions, from which r²SCAN+rVV10 relaxed it. A reconstruction may have been missed, and no other thickness was tried."], "values": {"surface_energy_J_per_m2": 0.41, "work_function_eV": 5.12, "tensile_surface_stress_averaged_over_directions_N_per_m": 0.4, "outer_atoms_move_out_from_slab_middle_A": {"Ag": -0.36}}, "structure": {"cell": {"a": 6.148}, "sites": [["Ag", "3c", 0, 0.5, 0.5], ["Ti", "1b", 0.5, 0.5, 0.5], ["Se", "4e", 0.2712, 0.2712, 0.2712]], "relaxed_in": "r²SCAN+rVV10", "starting_structure": "a calculated one, made by putting other elements into a structure from the Materials Project or the Crystallography Open Database and relaxing it with the learned potential PET-OMat", "slab": {"atoms": 48, "thickness_A": 18.4, "surface_cell": {"a": 8.69, "b": 8.69, "gamma": 90.0}}}, "ground_state": {"method": "r²SCAN+rVV10", "program": "dft", "energy_above_hull_meV_per_atom": 106, "magnetic_order": "none"}, "notes_on_the_results": {"notes": ["Another cut of this face gives 0.42 J/m², as the mean of its two sides."]}, "run_times": {"this_property": ["The learned potential PET-OMat, first guess at the structure, which DFT may not use (8 atoms): 9 s on 4 vCPUs (AMD EPYC).", "The learned potential PET-OMat, screening and relaxations of candidate slabs, 3 runs (at most 112 atoms): from 40 s (1 face) to 3.4 min (9 faces) on 16 vCPUs, summing to 5.6 min.", "r²SCAN+rVV10 relaxation in a fixed cell, 5 runs (cell with vacuum): from 41 s (24 atoms, 25 k-points, 5 steps) to 3.6 min (24 atoms, 30 k-points, 16 steps) on 16 vCPUs (AMD EPYC), summing to 8.3 min.", "r²SCAN+rVV10 single point, 6 runs: from 28 s (24 atoms, 49 k-points, cell with vacuum) to 92 s (48 atoms, 49 k-points, cell with vacuum) on 16 vCPUs (AMD EPYC), summing to 5.8 min.", "r²SCAN+rVV10 single point, 3 runs (8 atoms): from 51 s (891 k-points) to 2.3 min (945 k-points) on 4 vCPUs (AMD EPYC), summing to 5.2 min.", "Together these used 5.6 vCPU-hours.", "These runs were for 5 cuts of its faces together."]}}